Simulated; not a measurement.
{"formula": "Cd3NpO6", "space_group": "R-3", "property": "refractive index and optical absorption", "method": {"name": "r²SCAN by independent particles, moved to HSE06's gap, without excitons, local fields, phonons or spin–orbit coupling", "program": "dft", "known_error": "We have no test on magnets, and in our tests on 54 other crystals with direct gaps over 1.2 eV, it missed the refractive index measured below the gap by 3% on average."}, "notes": ["In a magnet one shift for all transitions is crude, and those within an ion's own shell, which colour many such crystals, are missing. With Np, spin–orbit coupling could lower the edge by anything from almost nothing to about 1.2 eV, and no value from this spectrum is corrected for that. If p, d or f levels of Np form a band edge, spin–orbit coupling mixes them, which can brighten a weak or forbidden transition, though not one that parity forbids. r²SCAN misplaces the f levels of Np, so the transitions from or to them are unreliable.", "Spin–orbit coupling, which is left out, splits a partly filled f shell, and may change the gap and this spectrum markedly.", "The onsets share the error of HSE06's gap. We have no test on such magnets, and in our tests on four magnetic dioxides of actinides HSE06 missed the measured gap by 0.3 eV on average.", "Coordinates of k are in the reciprocal axes of the conventional cell.", "The remaining notes are on the crystal's structure and ground state.", "A partly filled 5f shell has several states in r²SCAN, and a calculation can end in one that is up to 0.1 eV per atom above the lowest, with another gap and another ranking of the magnetic orders.", "The ground state's moments on neptunium are the spins alone, without the orbital moments that spin–orbit coupling brings. The real moments on neptunium, and their order, may be quite different, or they may vanish.", "r²SCAN puts the filled 5f levels of neptunium too high and the empty ones too low, so the real gap may be much wider than r²SCAN's, as it was by 1.5 to 2 eV in our tests of three dioxides.", "With spin–orbit coupling a gap in r²SCAN is usually too narrow, so it needn't be nearer the real one than the gap without.", "r²SCAN can choose the wrong magnetic order, or give one to a crystal that really has none."], "caution": "The crystal's structure or ground state is in some doubt; see the notes after the results.", "structure": {"cell": {"a": 9.446, "c": 11.147}, "sites": [["Cd", "18f", 0.0407, 0.2692, 0.2088], ["Np", "3a", 0, 0, 0], ["Np", "3b", 0, 0, 0.5], ["O", "18f", 0.0223, 0.1844, 0.8872], ["O", "18f", 0.0241, 0.1967, 0.4003]], "relaxed_in": "r²SCAN", "starting_structure": "a calculated one from the Alexandria database"}, "values": {"refractive_index_at_long_wavelengths": 2.09, "electronic_permittivity": 4.36, "refractive_index_at_589_nm": 2.15, "refractive_index_at_589_nm_by_polarisation": {"across c": 2.16, "along c": 2.14}, "birefringence_at_long_wavelengths": 0.021, "birefringence_at_589_nm": 0.024, "abbe_number": 23, "onset_of_direct_absorption_at_1_per_μm_eV": 4.16, "onset_above_band_gap_eV": 0.43, "onset_of_direct_absorption_at_10_per_μm_eV": 4.3, "direct_absorption_at_589_nm_per_μm": 0, "efficiency_of_an_ideal_solar_cell_0.5_μm_thick_by_direct_absorption_percent": 0.1}, "ground_state": {"method": "r²SCAN", "program": "dft", "energy_above_hull_meV_per_atom": 0, "magnetic_order": "ferrimagnetic", "kind_of_order_is_decided_in_this_method": false}, "notes_on_the_results": {"notes": ["Every transition is moved up by 1.58 eV, which makes the least direct gap 3.76 eV, as in HSE06. The band gap in HSE06 is 3.73 eV, and without phonons nothing is absorbed between the two.", "The transition across r²SCAN's least direct gap, at the zone-boundary point k = (0.5, 0.5, 0), is forbidden or nearly so: its Kane energy 2|p|²/m is under 0.01 eV. The first transition at that point whose mean Kane energy is 1 eV or more lies 2.84 eV higher.", "Direct absorption that is under 1 per μm, but can still matter in a thick piece, begins at the least direct gap of 3.76 eV.", "Up to 11 eV, the mean ε₂, smoothed by 0.1 eV, has peaks of 3.6 at 4.7 eV, 5.3 at 6.3 eV and 5.0 at 7.5 eV.", "The remaining notes are on the crystal's structure and ground state.", "The magnetic order is undecided, since the lowest states are too close to rank with confidence. Its opposed Np moments are equal, as in an antiferromagnet, and it counts as ferrimagnetic only because no symmetry relates their sites."]}, "run_times": {"this_property": ["HSE06 single point with band energies, 2 runs (20 atoms, 32 k-points, bands at 2 k-points, spin-polarised): 1.9 to 2.1 min each on 16 vCPUs (AMD EPYC).", "PBEsol+U single point, 2 runs (20 atoms, 3×3×3 k-mesh, spin-polarised): 32 s each on 4 vCPUs (Intel Xeon).", "PBEsol+U search for the lowest filling of the orbitals (20 atoms, 3×3×3 k-mesh, spin-polarised, light settings): 10 s on 4 vCPUs (AMD EPYC 9R45).", "r²SCAN single point with independent-particle optics, 2 runs (20 atoms, 128 k-points, spin-polarised): 49 s (1 k-point for the optics, 53 empty bands) and 22 min (86 empty bands, k·p interpolation between the k-points) on 16 vCPUs (Intel Xeon).", "Together these used 7.3 vCPU-hours."]}}